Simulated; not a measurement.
{"formula": "TiFeNiPt", "space_group": "Pmmm", "property": "Bader charges", "method": {"name": "r²SCAN, with Bader's analysis of the density", "program": "our DFT code", "known_error": "In our tests on over 100 crystals, our DFT code's and VASP's mean charges of an element differed by 0.01 e in the median, and by about 0.3 e at most, in perchlorates, where our DFT code's match a calculation with all the electrons."}, "notes": ["A Bader charge is not an oxidation state: in a salt it's usually smaller, and in an alloy it also counts how the atoms share the space.", "Our own script averages the atoms' charges, and gives any maximum of the density on a bond between two like atoms of a non-metal or metalloid to those atoms.", "Electrons between the atoms, as in an electride, count as an atom's unless the density has a maximum there.", "The values leave out spin–orbit coupling.", "The remaining notes are on the crystal's structure and ground state.", "r²SCAN puts the magnetic metals Cr, Fe and Co too low in energy beside many of their compounds, so one that has been made can seem unstable, most of all where that element is among its competing phases.", "r²SCAN can give a metal moments that are too large, or that the real one lacks, and can choose the wrong order."], "structure": {"cell": {"a": 3.702, "b": 3.727, "c": 3.797}, "sites": [["Ti", "1a", 0, 0, 0], ["Fe", "1f", 0.5, 0.5, 0], ["Ni", "1d", 0.5, 0, 0.5], ["Pt", "1g", 0, 0.5, 0.5]], "relaxed_in": "r²SCAN", "starting_structure": "a calculated one from the Alexandria database"}, "values": {"mean_charges_e": {"Ti": 1.46, "Fe": 0.17, "Ni": -0.3, "Pt": -1.34}, "mean_basin_volumes_Å3": {"Ti": 9.1, "Fe": 11.7, "Ni": 12.3, "Pt": 19.3}}, "ground_state": {"method": "r²SCAN", "program": "our DFT code", "energy_above_hull_meV_per_atom": 30, "magnetic_order": "ferrimagnetic"}, "run_times": {"this_property": ["Our DFT code, r²SCAN single point with Bader charges (4 atoms, 4,056 k-points, spin-polarised): 57 s on 16 vCPUs (AMD EPYC)."]}}